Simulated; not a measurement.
{"formula": "HfS2", "space_group": "P-3m1", "property": "a dopant's or impurity's charge states, levels and formation energy", "of": {"defect": "Y on Hf's site"}, "series": ["Guests on Hf's site in HfS2 (P-3m1)", "Y on Hf's site in different crystals"], "results": {"r²SCAN+rVV10": {"method": {"name": "r²SCAN+rVV10 supercell at one k-point, searched from several starting structures in PBEsol, corrected for its size, and set against HSE06's band edges, with the energies of the states that are stable or nearly so from a larger supercell of 108 atoms at four k-points", "program": "VASP 6.6.1 for the supercells and the alignment of the band edges, and our DFT code for the host's permittivities, gap in HSE06 and competing phases, with our own scripts for the search, the relaxations and the size correction", "known_error": "As it's run here, 23 levels of single acceptors were 0.20 eV from measured ones on average, or 48% of their mean depth, and mostly too deep. It gave no value for 1 more, which may be the harder ones. The tests of the method as it's run here weren't blind: the calculation, and our rules for which values count, were refined after results on those cases had been seen, though nothing was fitted to them. With earlier builds and no larger supercell, a blind test missed our pass mark on 15 acceptors, whose depths were 0.20 eV from measured ones on average (75% of the mean depth), and mostly too large. Formation energies were checked only for 8 interstitial 3d metals in Si, and were 0.43 eV (16%) from measured ones on average, and mostly too low.", "formation_energies": "They are VASP's, all lowered by 0.07 eV, which is our DFT code's difference from it on single points at a charge of −1, each with its own elements. That is because VASP's PAW files here are lighter."}, "values": {"host_band_gap_in_HSE06_eV": 1.85, "stable_charges": [0, -1], "transition_levels": [{"charges": "0/-1", "rests_on": "a hydrogen-like model with r²SCAN's band mass", "above_valence_band_eV": 0.03, "below_conduction_band_eV": 1.82, "kind": "shallow acceptor"}], "formation_energy_with_fermi_level_at_valence_band_top_eV": {"0": 1.57, "-1": 1.6}, "formation_energy_with_fermi_level_in_mid_gap_eV": 0.67, "growth_for_these_energies": {"favours_the_defect": "most", "chemical_potentials_from_elements_at_0_K_eV": {"Y": -5.89, "Hf": -5.1}, "in_equilibrium_with": ["solid HfS₃ from the Materials Project", "solid Y₂HfS₅ from the Materials Project"]}}, "bader_charges": {"method": "Bader's partition of r²SCAN+rVV10's density in our DFT code, on VASP's structures and spins, in units of e. They are usually much smaller than formal charges.", "by_the_cell's_charge": {"−1": {"guest": 1.97, "atom_that_it_replaces": 2.25, "nearest_neighbours": [{"element": "S", "count": 6, "mean_charge": -1.16, "in_the_perfect_crystal": -1.12}]}}}, "second_code": {"method": "Our DFT code repeated the stable states in r²SCAN+rVV10 as single points on VASP's structures and spins, with its own PAW files and its own energies of the elements. It then searched each for a lower electronic state, with the spin free and the atoms held. The structures, the band edges, any change in a larger supercell and any hydrogen-like estimate are taken from the first calculation, so those aren't checked.", "formation_energy_from_the_elements_in_mid_gap": {"VASP_eV": -0.05, "dft_eV": -0.12}, "search_by_charge": {"−1": "It found no state more than 0.05 eV lower."}}}, "HSE06": {"method": {"name": "HSE06 supercell at one k-point, with the atoms relaxed from where r²SCAN+rVV10 left them after a search in PBEsol, and corrected for its size, with r²SCAN+rVV10's changes of energy in a larger supercell of 108 atoms at four k-points", "program": "Our DFT code, after the semilocal runs in VASP 6.6.1, with our own scripts for the search, the relaxations and the size correction", "known_error": "As it's run here, 22 levels of single acceptors were 0.12 eV from measured ones on average, or 29% of their mean depth. It gave no value for 2 more, which may be the harder ones. The tests of the method as it's run here weren't blind: the calculation, and our rules for which values count, were refined after results on those cases had been seen, though nothing was fitted to them."}, "values": {"host_band_gap_eV": 1.86, "stable_charges": [0, -1], "transition_levels": [{"charges": "0/-1", "rests_on": "a hydrogen-like model with r²SCAN's band mass", "above_valence_band_eV": 0.03, "below_conduction_band_eV": 1.83, "kind": "shallow acceptor"}]}}, "DD-RSH-CAM": {"method": {"name": "DD-RSH-CAM supercell at one k-point, with the atoms relaxed from where r²SCAN+rVV10 left them after a search in PBEsol, and corrected for its size, with r²SCAN+rVV10's changes of energy in a larger supercell of 108 atoms at four k-points", "program": "Our DFT code, after the semilocal runs in VASP 6.6.1, with our own scripts for the search, the relaxations and the size correction", "known_error": "As it's run here, 20 levels of single acceptors were 0.53 eV from measured ones on average, or 122% of their mean depth, and mostly too deep. We count that as a miss. It gave no value for 4 more, which may be the harder ones. The tests of the method as it's run here weren't blind: the calculation, and our rules for which values count, were refined after results on those cases had been seen, though nothing was fitted to them."}, "values": {"host_band_gap_eV": 2.07, "stable_charges": [0, -1], "transition_levels": [{"charges": "0/-1", "rests_on": "a hydrogen-like model with r²SCAN's band mass", "above_valence_band_eV": 0.03, "below_conduction_band_eV": 2.04, "kind": "shallow acceptor"}]}}}, "formation_energy_from_the_elements_in_mid_gap": {"about": "The guest comes from its element at 0 K, and any atom that it replaces returns to its own, so no compound limits their chemical potentials. The Fermi level is in the middle of HSE06's gap, and each method has its own lowest charge there. The elements have r²SCAN's structures and magnetic orders in each method, but for weak moments and moves worth under 0.05 eV, and any change that r²SCAN found in a larger supercell is added in each. Unless it's noted otherwise, the r²SCAN and rev-vdW-DF2 values are VASP's, shifted by our DFT code's difference from it on single points in r²SCAN. The HSE06 value comes from the same code and supercells as its levels, with no dispersion forces. The rev-vdW-DF2 value comes from single points in VASP on r²SCAN's structures and spins, at each charge within 0.5 eV of the lowest in r²SCAN. HSE06's and rev-vdW-DF2's formation energies haven't been checked against measurements. HSE06's value rests on elemental Hf and Y, and a hybrid is poorly suited to a metal with partly filled d bands.", "r²SCAN+rVV10": {"program": "VASP, shifted towards our DFT code", "charge": -1, "energy_eV": -0.12}, "HSE06": {"program": "our DFT code", "charge": -1, "energy_eV": 0.01, "by_charge_with_fermi_level_at_valence_band_top_eV": {"−1": 0.95}}, "rev-vdW-DF2": {"program": "VASP, shifted towards our DFT code", "charge": -1, "energy_eV": -0.19}, "agreement": {"on_the_sign": "too near zero to tell", "spread_eV": 0.2, "spread_as_percent_of_the_mean_size": 188}}, "explaining_quantities": {"about": "These are for the first supercell, and the charges that came out stable, except those whose energy is only an estimate. Each functional relaxes from the last one's structure, and stops once it's predicted to gain under 8 meV more (16 in r²SCAN, after its first step), so distances may be a few hundredths of an Å off its own minimum, or still the last one's. One k-point can split bonds that should be equal, by as much as 6% for a soft centre in a narrow gap, and so a splitting of that size doesn't show a real distortion. A guest's move off its site may be false too. Orbitals are Kohn–Sham ones at the supercell's one k-point, which misses the band edges, and count from that functional's own valence-band top with no correction for the cell's charge, so they aren't transition levels. The nearest atoms needn't all be bonded.", "host_band_edges_on_r²SCAN+rVV10's_structure_with_the_mean_potentials_aligned": {"r²SCAN+rVV10": {"valence_band_top_eV": 0.0, "conduction_band_bottom_eV": 1.35}, "HSE06": {"valence_band_top_eV": -0.3, "conduction_band_bottom_eV": 1.55}}, "host_static_permittivity_in_r²SCAN_principal_values": [5.4, 35.5, 35.5], "r²SCAN+rVV10": {"moments_and_shares": "within VASP's atomic spheres", "nearest_atoms_of_the_replaced_atom_Å": {"S": [2.54, 2.54, 2.54, 2.54, 2.54, 2.54]}, "by_charge": {"-1": {"no_atom_moved_in_this_functional": true, "nearest_atoms_Å": {"S": [2.67, 2.67, 2.67, 2.67, 2.67, 2.67]}, "guest_off_its_site_Å": 0.01, "largest_move_of_a_host_atom_Å": 0.15, "the_cell's_moment_μB": 0, "highest_filled_orbital": {"eV": -0.06, "percent_on_the_guest": 1}, "lowest_empty_orbital": {"eV": 1.49, "percent_on_the_guest": 0}}}}, "HSE06": {"moments_and_shares": "Hirshfeld's and Voronoi's, in our DFT code", "nearest_atoms_of_the_replaced_atom_Å": {"S": [2.54, 2.54, 2.54, 2.54, 2.54, 2.54]}, "by_charge": {"-1": {"nearest_atoms_Å": {"S": [2.66, 2.66, 2.66, 2.66, 2.66, 2.66]}, "guest_off_its_site_Å": 0.0, "largest_move_of_a_host_atom_Å": 0.13, "the_cell's_moment_μB": 0, "highest_filled_orbital": {"eV": -0.06, "percent_on_the_guest": 0}, "lowest_empty_orbital": {"eV": 2.01, "percent_on_the_guest": 0}}}}, "DD-RSH-CAM": {"moments_and_shares": "Hirshfeld's and Voronoi's, in our DFT code", "nearest_atoms_of_the_replaced_atom_Å": {"S": [2.54, 2.54, 2.54, 2.54, 2.54, 2.54]}, "by_charge": {"-1": {"nearest_atoms_Å": {"S": [2.66, 2.66, 2.66, 2.66, 2.66, 2.66]}, "guest_off_its_site_Å": 0.0, "largest_move_of_a_host_atom_Å": 0.13, "the_cell's_moment_μB": 0, "highest_filled_orbital": {"eV": -0.07, "percent_on_the_guest": 0}, "lowest_empty_orbital": {"eV": 2.22, "percent_on_the_guest": 0}}}}}, "structure": {"host": {"relaxed_in": "r²SCAN+rVV10", "relaxed_by": "our DFT code", "cell": {"a": 3.63, "c": 5.88}, "sites": [["Hf", "1a", 0, 0, 0], ["S", "2d", "1/3", "2/3", 0.2446]], "starting_structure": "a calculated one from the Materials Project"}, "defect_in_r²SCAN+rVV10": {"supercell_vectors_Å": [[10.891, 0.0, 0.0], [5.446, 9.432, 0.0], [0.0, 0.0, 11.76]], "the_16_nearest_atoms_from_the_guest_by_charge_Å": {"-1": [["S", 0.0, 2.23, 1.47], ["S", 1.94, 1.12, -1.46], ["S", -1.94, -1.11, 1.47], ["S", 1.94, -1.12, 1.47], ["S", 0.0, -2.24, -1.46], ["S", -1.94, 1.12, -1.46], ["Hf", 3.63, 0.0, 0.01], ["Hf", 1.81, 3.14, 0.0], ["Hf", -1.81, -3.15, 0.01], ["Hf", -3.63, 0.0, 0.0], ["Hf", -1.82, 3.15, 0.01], ["Hf", 1.82, -3.15, 0.0], ["S", 3.64, -2.1, -1.44], ["S", 0.0, -4.2, 1.45], ["S", -3.64, -2.1, -1.43], ["S", 0.0, 4.2, -1.44]]}}}, "notes": {"on all the methods": ["Charges from +1 to −1 were calculated, in a supercell of 54 atoms whose images lie 10.9 Å apart. There, at one mean-value k-point, away from Γ, VASP relaxed 16 defect structures with PBEsol, and then, with r²SCAN+rVV10, the best at each charge that the defect held. A relaxation stops, often at its first step in the second functional, once it is predicted to gain under 4 meV more in the first or 8 meV in the second (16 after its first step), and that gain is counted. One that runs out of steps may have up to 50 meV left. The size correction (after Kumagai and Oba) uses a static permittivity of 5 to 36 by axis. Of the structures in PBEsol, 4 began from random distortions, at a charge of −1. Where PBEsol left other forms near the best there, the lowest few were relaxed in r²SCAN+rVV10 too. That stage found no clearly lower state that is counted.", "Only the nearest neighbours are listed, so longer bonds may be left out.", "Every value leaves out spin–orbit coupling, which in r²SCAN+rVV10 hardly changes the host's gap.", "The host was relaxed with its symmetry kept. On a coarser k-mesh that both codes took, VASP's gap with the supercell's PAW files differs from our DFT code's in HSE06 by −0.019 eV (−1.0%), and in DD-RSH-CAM by −0.070 eV (−3.4%). The conduction-band bottom is set by our DFT code's gap, so depths below it from VASP's cells would change by as much against VASP's own.", "DD-RSH-CAM's share of exact exchange comes from the electronic permittivity in r²SCAN, and wasn't made self-consistent. Fitted to the screening in the random-phase approximation on r²SCAN's bands, its inverse range is 1.31 Å⁻¹.", "The search can still miss a lower structure. In 91 settled defects of a random sample, twelve further random starting structures at each charge that they held lowered the least energy at some Fermi level by over 0.1 eV in 11, in r²SCAN's first supercell. The median of those falls was 0.4 eV (17% of the gap), and the largest 1.9 eV. Counting unstable charges too, 27 of 424 states fell by over 0.1 eV. This record's values include no such further random structures.", "To scale any error here, 0.1 eV is 5.4% of this crystal's gap in HSE06. The tests and other runs of ours that the methods' notes cite mostly used earlier builds of the programs."], "on r²SCAN+rVV10": ["Aligned by the mean electrostatic potential, HSE06's valence-band top lies 0.30 eV below r²SCAN+rVV10's, and its conduction-band bottom 0.20 eV above r²SCAN+rVV10's, whose gap is 1.35 eV with the supercell's settings. Unless it is said below, a deep level stays put while those edges move, so its depth changes by that edge's shift.", "With r²SCAN+rVV10, VASP also relaxed the states that are stable or nearly so in a larger supercell, of 108 atoms whose images lie 13.9 Å apart, and corrected them likewise. That changed their energies by −0.12 eV at −1. In that cell they and the perfect crystal were last relaxed with four k-points in place of one, which by itself changed their energies by up to 0.01 eV. The results include those changes, while the structures are the first cell's. Any other charge takes the change of the nearest one that was repeated. Counting from the valence-band top, the first cell alone gave (0/−1) shallow, about 0.03 eV from the valence-band top by a hydrogen-like model. A still larger cell might move the formation energy by up to as much again, either way.", "The level (0/−1) is shallow: no deeper state of its hole was found by a search that began in PBEsol, and a hydrogen-like model with a calculated band mass of 0.8 free-electron masses binds it by roughly 0.03 eV. No positive state was found to be stable in the gap (though the crossing (+1/−1) lies only 0.29 eV inside the valence band).", "At a charge of −1, it has 6 S at 2.67 Å, where Hf had 6 S at 2.54 Å.", "At a charge of +1 it or the atoms near it can rearrange, but the best such structure that was found misses being stable by 0.61 eV where it comes nearest: it has 6 S at 2.58 to 2.83 Å, where Hf had 6 S at 2.54 Å, and lies 0.7 Å off the site, and 2 S atoms have moved 0.7 to 0.8 Å off their sites, and two S have formed a bond of 2.11 Å.", "With the Fermi level less than 0.26 eV below the conduction-band bottom its energy is below zero, so it would form until it had pushed the Fermi level back.", "The chemical potentials rest on energies at 0 K in r²SCAN+rVV10, by our DFT code, of the elements, the host and any competing phases, each relaxed within its symmetry and searched for lower magnetic states in small cells. Those phases were picked from lists of known and predicted crystals by earlier calculations and learned potentials' estimates, so one may have been missed. Unmeasured cells that seem to be only the host with a little of the guest weren't counted."], "on HSE06": ["Our DFT code then relaxed the perfect cell and three of the defect's structures in HSE06, on the same lattice but without dispersion forces. The perfect cell's atoms moved by up to 0.01 Å, which gained 0.01 eV, and the defect's structures were given the same moves beforehand. The valence-band top and the gap of 1.86 eV are HSE06's by our DFT code for the crystal's own cell, whose atoms were relaxed likewise, but on a k-mesh and with its symmetry kept. That widened the gap by 0.01 eV.", "At each structure's end our DFT code searched for a lower electronic state, with the net spin free. The atoms were held in that search, so it can miss a state that is lower only once they have moved. For the states that count it found none more than 0.03 eV lower.", "With r²SCAN+rVV10, VASP also relaxed the states that are stable or nearly so in a larger supercell, of 108 atoms whose images lie 13.9 Å apart, and corrected them likewise. That changed their energies by −0.12 eV at −1. In that cell they and the perfect crystal were last relaxed with four k-points in place of one, which by itself changed their energies by up to 0.01 eV. HSE06 wasn't run in that cell, and its energies at those charges are given the same changes. Any other charge takes the change of the nearest one that was repeated.", "As the Fermi level rises through the gap, the defect's charge goes from 0 to −1. (0/−1) is shallow: no deeper state of its hole was found, and a hydrogen-like model with a calculated band mass of 0.8 free-electron masses binds it by roughly 0.03 eV. No positive state was found to be stable in the gap (though the crossing (+1/−1) lies only 0.19 eV inside the valence band).", "Counting from the valence-band top, the study from r²SCAN+rVV10's energies, in HSE06's gap of 1.85 eV on r²SCAN's structure, has (0/−1) shallow, about 0.03 eV from the valence-band top by a hydrogen-like model.", "At a charge of −1, it has 6 S at 2.66 Å, where Hf had 6 S at 2.55 Å.", "At a charge of +1 it can rearrange, but the best such structure that was found misses being stable by 0.41 eV where it comes nearest: it has 6 S at 2.57 to 2.82 Å, where Hf had 6 S at 2.55 Å, and lies 0.7 Å off the site, and 2 S atoms have moved 0.7 to 0.8 Å off their sites, and two S have formed a bond of 2.10 Å.", "In HSE06 some of the charge is in a band at a charge of 0, so that state is left out.", "The defect's own relaxation in HSE06 gained 0.03 eV at +1 and 0.01 eV at −1.", "These further numbers aren't settled. A state at a charge of 0 isn't counted, since some of the charge is in a band. If it is counted, then by HSE06's own states, at +1, 0 and −1, (0/−1) lies 0.01 eV above the valence-band top. The energy of so spread a hole depends on the cell. At its one k-point, the perfect crystal's highest filled level lies 0.20 eV below the valence-band top, and the hole gains up to 0.11 eV by exchange with itself.", "A shallow level's depth isn't the hybrid's own, since the model takes the mass and permittivity that the study in r²SCAN used."], "on DD-RSH-CAM": ["Our DFT code then relaxed the perfect cell and three of the defect's structures in DD-RSH-CAM, on the same lattice but without dispersion forces. The perfect cell's atoms moved by up to 0.01 Å, which gained 0.02 eV, and the defect's structures were given the same moves beforehand. The valence-band top and the gap of 2.07 eV are DD-RSH-CAM's by our DFT code for the crystal's own cell, whose atoms were relaxed likewise, but on a k-mesh and with its symmetry kept. That hardly changed the gap. DD-RSH-CAM's share of exact exchange falls from 100% at short range to 13% at long range, which is the inverse of the crystal's electronic permittivity, and is half way between at 0.4 Å. Where a band edge is made of d levels whose shell isn't full, DD-RSH-CAM's gap can be far too wide: by 1 to 3 eV in the monoxides from MnO to NiO (Liu et al., 2020, J. Phys.: Condens. Matter 32, 015502). In our tests it is 0.7 eV too wide in TiO₂, whose shell is empty, and in LiCoO₂, whose cobalt has no moment, it is 6.5 eV where HSE06 gives 4.2.", "At each structure's end our DFT code searched for a lower electronic state, with the net spin free. The atoms were held in that search, so it can miss a state that is lower only once they have moved. For the states that count it found none more than 0.03 eV lower.", "With r²SCAN+rVV10, VASP also relaxed the states that are stable or nearly so in a larger supercell, of 108 atoms whose images lie 13.9 Å apart, and corrected them likewise. That changed their energies by −0.12 eV at −1. In that cell they and the perfect crystal were last relaxed with four k-points in place of one, which by itself changed their energies by up to 0.01 eV. DD-RSH-CAM wasn't run in that cell, and its energies at those charges are given the same changes. Any other charge takes the change of the nearest one that was repeated.", "As the Fermi level rises through the gap, the defect's charge goes from 0 to −1. (0/−1) is shallow: no deeper state of its hole was found, and a hydrogen-like model with a calculated band mass of 0.8 free-electron masses binds it by roughly 0.03 eV. No positive state was found to be stable in the gap (though the crossing (+1/−1) lies only 0.06 eV inside the valence band).", "Counting from the valence-band top, the study from r²SCAN+rVV10's energies, in HSE06's gap of 1.9 eV, has (0/−1) shallow, about 0.03 eV from the valence-band top by a hydrogen-like model.", "At a charge of −1, it has 6 S at 2.66 Å, where Hf had 6 S at 2.55 Å.", "At a charge of +1 it can rearrange, but the best such structure that was found misses being stable by 0.15 eV where it comes nearest: it has 6 S at 2.57 to 2.81 Å, where Hf had 6 S at 2.55 Å, and lies 0.7 Å off the site, and 2 S atoms have moved 0.7 to 0.8 Å off their sites, and two S have formed a bond of 2.10 Å.", "In DD-RSH-CAM some of the charge is in a band at a charge of 0, so that state is left out.", "The defect's own relaxation in DD-RSH-CAM gained 0.02 eV at +1 and 0.01 eV at −1.", "These further numbers aren't settled. A state at a charge of 0 isn't counted, since some of the charge is in a band. If it is counted, then by DD-RSH-CAM's own states, at +1, 0 and −1, (0/−1) lies 0.14 eV above the valence-band top. The energy of so spread a hole depends on the cell. At its one k-point, the perfect crystal's highest filled level lies 0.21 eV below the valence-band top, and the hole gains up to 0.23 eV by exchange with itself.", "A shallow level's depth isn't the hybrid's own, since the model takes the mass and permittivity that the study in r²SCAN used."]}, "run_times": ["HSE06 single point, with a search for lower states, in our DFT code (54 atoms): 14 s on one H200.", "HSE06 relaxation, with a search for lower states, in our DFT code (54 atoms): 14 s on one H200.", "HSE06 band edges of the host in our DFT code (3 atoms): 7 s on 16 vCPUs (AMD EPYC).", "HSE06 relaxation of the host's own cell in our DFT code (3 atoms): 13 s on 8 vCPUs (Intel Xeon).", "HSE06 band edges of the host in our DFT code (3 atoms): 11 s on 8 vCPUs (AMD EPYC).", "HSE06 relaxation, with a search for lower states, in our DFT code, 3 runs (54 atoms): 349 to 985 s each on 8 vCPUs (AMD EPYC, Intel Xeon).", "DD-RSH-CAM single point, with a search for lower states, in our DFT code (54 atoms): 22 s on one H200.", "DD-RSH-CAM relaxation, with a search for lower states, in our DFT code (54 atoms): 13 s on one H200.", "DD-RSH-CAM band edges of the host in our DFT code (3 atoms): 7 s on 16 vCPUs (AMD EPYC).", "DD-RSH-CAM relaxation of the host's own cell in our DFT code (3 atoms): 11 s on 8 vCPUs (AMD EPYC).", "DD-RSH-CAM band edges of the host in our DFT code (3 atoms): 16 s on 8 vCPUs (Intel Xeon).", "DD-RSH-CAM relaxation, with a search for lower states, in our DFT code, 3 runs (54 atoms): 848 to 1,325 s each on 8 vCPUs (Intel Xeon).", "HSE06 single point of a reference in our DFT code, 2 runs (2 atoms): 20 to 21 s each on 8 vCPUs (AMD EPYC).", "r²SCAN+rVV10 single point, with a search for lower states, in our DFT code, 2 runs (54 atoms): 37 to 78 s each on 8 vCPUs (AMD EPYC, Intel Xeon).", "r²SCAN+rVV10 single point of a reference in our DFT code, 2 runs (2 atoms): 9 to 22 s each on 8 vCPUs (Intel Xeon)."]}